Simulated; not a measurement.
{"material": "HfSSe (S–Hf–Se from the bottom) on HfS₂, antiparallel", "series": ["One layer on HfS₂, antiparallel, on a common lattice: the upper layer changes", "HfSSe (S–Hf–Se from the bottom) on one layer, antiparallel, on a common lattice: the lower layer changes"], "method": "Plane-wave PAW DFT in VASP, with static nuclei and a dipole correction, for a free-standing stack. It's relaxed in r²SCAN+rVV10 at 380 eV and 12×12 k-points, and again in each of rev-vdW-DF2, optB86b-vdW and LDA, on that method's own lattice. The layers are strained to one lattice, at which their tensions cancel, so there is no moiré. HSE06-D3(BJ) gives single points on the r²SCAN+rVV10 structures, at 350 eV and 9×9 k-points. Levels are generalised Kohn–Sham ones, on the mesh and the lines of symmetry, or for HSE06 on its mesh and at the main method's edges and valleys. Spin–orbit coupling is left out unless it's named, and starts with spin were tried in r²SCAN+rVV10. Each layer's type of structure is assumed, and it may never have been made in that form. The whole upper layer is shifted along the cell's long diagonal, and at each shift only its mean place in the plane is held. Each stacking keeps its symmetry, which in the hollows is threefold. Barriers and stresses are read from a Fourier series through those energies and slopes. Real bilayers switch by moving their walls, so the barrier gives no coercive field. The FFT grids are set by hand, so that compared runs share them, and VASP warns wherever one is under its accurate size.", "definitions": "In the eclipsed stacking the facing anions lie over each other, and the hollow ones are a third and two thirds of the cell's long diagonal from it. A stacking's letters are its planes' sites from the bottom, with capitals for the anions and a space between layers. Two layers are parallel if the sites run the same way from the first plane of each to its second. The binding energy is against the layers alone on the same lattice, per area of one interface, and a spacing is between the facing planes of atoms. The potential's step is the electrostatic potential in the vacuum above less that below, and so is positive where the dipole points up. An electron's vacuum level is that much higher below than above. The polarisation is the dipole per area, which is ε₀ times the step. The moved electrons are those that cross the middle of a gap as the layers are put together.", "known_errors": ["Against measurements, r²SCAN+rVV10's mean absolute error, as a share of their mean, is 16% for the steps of BN's and four dichalcogenides' parallel stacks of 2 to 6 layers (chiefly Wang et al., arXiv:2108.07659, and Cao et al., arXiv:2407.20303; 14 values, mostly too low; 18% in changes between like cases, with 13 of 16 the right way; mark met); 2.8% for a BN bilayer's steps up to 1.7 GPa (arXiv:2609.30491; 5 values, mostly too high; 13% in changes between like cases, with 10 of 10 the right way; mark met); 6% for the splittings at K between the layers of WSe₂ (2 values; 36% in changes between like cases, with 1 of 1 the right way; mark met); 7% for bilayers' shear modes (10 values, mostly too low; 29% in changes between like cases, with 4 of 4 the right way; mark met); 6% for their breathing modes (7 values, mostly too low; 48% in changes between like cases, with 5 of 5 the right way; mark met); 51% for a shear wall's width in WS₂ (Weston et al., arXiv:1911.12664, who don't define it; 1 value, too high; mark missed); 0.3% for hexagonal layers' lattice constants, against their bulk crystals' (11 values, mostly too high; 2.2% in changes between like cases, with 53 of 53 the right way; mark met); 1.6% for the distances between layers' middles, against their bulk crystals' (13 values, mostly too high; 3.4% in changes between like cases, with 67 of 67 the right way; mark met). The marks are our own, and were set beforehand.", "Barriers and binding energies weren't checked against measurements. In an early sample of these bilayers, the bridge's energy differs from the RPA's by 6% (40 cases, and 30% at worst) in r²SCAN+rVV10, and by 77% (40 cases, mostly above, and 124% at worst) in HSE06-D3(BJ). Neither the RPA nor HSE06-D3(BJ) has its own spacings, on which that energy depends steeply.", "The LDA has no long-range dispersion. Its binding energies in an early sample of bilayers differ from r²SCAN+rVV10's by 34% (144 cases, mostly below, and 50% at worst).", "In an early sample, Quantum ESPRESSO differs from VASP by 7% (47 cases, mostly below, and at worst −9.9 against +1.9 mV) in the step, and 11% (56 cases, mostly below, and 18% at worst) in the bridge's energy. Each such percentage is the sum of the differences' sizes over the sum of the values'. A later case can differ by more than the sample's worst.", "A Janus layer's own step differs between the codes through Quantum ESPRESSO's potentials, which were made for PBE. In one MoSSe layer its step is 11% under VASP's with PseudoDojo's and 5% over with SG15's, while harder potentials move VASP's by under 2%.", "Band edges and gaps weren't checked against measurements. These methods' gaps, HSE06's included, are usually under a free layer's quasiparticle gap."], "layers_from_the_bottom": [{"layer": "HfS₂", "structure": "octahedral (T)", "r²SCAN+rVV10": {"own_lattice_constant_A": 3.627, "strain_percent": 0.8, "size_of_its_own_step_V": 0.0}}, {"layer": "HfSSe (S–Hf–Se from the bottom)", "structure": "octahedral (T)", "r²SCAN+rVV10": {"own_lattice_constant_A": 3.687, "strain_percent": -0.83, "size_of_its_own_step_V": 0.04}}], "symmetry": "The two hollow stackings aren't related by symmetry, so they can differ in energy, and their dipoles needn't be opposite.", "lattice_constant_A": {"r²SCAN+rVV10": 3.656, "rev-vdW-DF2": 3.645, "optB86b-vdW": 3.64, "LDA": 3.591}, "binding_energy_in_the_lower_hollow_meV_per_A2": {"r²SCAN+rVV10": 16.23, "LDA": 10.48}, "stackings": {"first hollow": {"sites": "AbC AcB", "spacing_A": {"r²SCAN+rVV10": 3.095, "rev-vdW-DF2": 3.022, "optB86b-vdW": 3.029, "LDA": 2.897}, "potential's_step_mV": {"r²SCAN+rVV10": -8.6, "rev-vdW-DF2": 36.4, "optB86b-vdW": 43.4, "LDA": 31.1, "HSE06-D3(BJ)": -11.1}, "upward_force_left_on_the_upper_layer_eV_per_A_per_cell": {"HSE06-D3(BJ)": -0.104}, "electrons_moved_up_1e12_per_cm2": {"r²SCAN+rVV10": [-0.74]}, "shear_mode_of_rigid_layers_per_cm": {"r²SCAN+rVV10": 12.7, "rev-vdW-DF2": 12.7, "optB86b-vdW": 12.7, "LDA": 12.2}, "breathing_mode_of_rigid_layers_per_cm": {"r²SCAN+rVV10": 29.3, "rev-vdW-DF2": 30.2, "optB86b-vdW": 29.9, "LDA": 31.2}, "gap_eV": {"r²SCAN+rVV10": 0.975, "rev-vdW-DF2": 0.548, "rev-vdW-DF2 with spin–orbit coupling": 0.408, "optB86b-vdW": 0.545, "LDA": 0.34, "HSE06": 1.364}, "valence_and_conduction_edges_against_the_vacuum_above_eV": {"r²SCAN+rVV10": [-6.069, -5.094], "rev-vdW-DF2": [-5.833, -5.285], "rev-vdW-DF2 with spin–orbit coupling": [-5.687, -5.279], "optB86b-vdW": [-5.784, -5.239], "LDA": [-5.742, -5.402], "HSE06": [-6.283, -4.92]}, "their_places": {"r²SCAN+rVV10": ["Γ, with 0% and 100% on the layers from the bottom", "M, with 81% and 19% on the layers from the bottom"], "rev-vdW-DF2 with spin–orbit coupling": ["Γ, with 0% and 100% on the layers from the bottom", "M, with 78% and 22% on the layers from the bottom"], "HSE06": ["Γ, with 0% and 100% on the layers from the bottom", "M, with 74% and 26% on the layers from the bottom"]}}, "second hollow": {"sites": "AbC BaC", "energy_over_the_first_hollow_meV_per_cell": {"r²SCAN+rVV10": -1.01, "rev-vdW-DF2": -1.35, "optB86b-vdW": -1.27, "LDA": -2.15, "HSE06-D3(BJ)": -1.2}, "spacing_A": {"r²SCAN+rVV10": 3.091, "rev-vdW-DF2": 3.017, "optB86b-vdW": 3.024, "LDA": 2.893}, "potential's_step_mV": {"r²SCAN+rVV10": -57.5, "rev-vdW-DF2": -37.3, "optB86b-vdW": -29.3, "LDA": -80.5, "HSE06-D3(BJ)": -44.0}, "upward_force_left_on_the_upper_layer_eV_per_A_per_cell": {"HSE06-D3(BJ)": -0.104}, "electrons_moved_up_1e12_per_cm2": {"r²SCAN+rVV10": [0.44]}, "shear_mode_of_rigid_layers_per_cm": {"r²SCAN+rVV10": 12.9, "rev-vdW-DF2": 13.0, "optB86b-vdW": 12.9, "LDA": 12.6}, "breathing_mode_of_rigid_layers_per_cm": {"r²SCAN+rVV10": 29.5, "rev-vdW-DF2": 30.5, "optB86b-vdW": 30.2, "LDA": 31.4}, "gap_eV": {"r²SCAN+rVV10": 0.941, "rev-vdW-DF2": 0.495, "optB86b-vdW": 0.491, "LDA": 0.265, "HSE06": 1.348}, "valence_and_conduction_edges_against_the_vacuum_above_eV": {"r²SCAN+rVV10": [-6.074, -5.133], "rev-vdW-DF2": [-5.838, -5.343], "optB86b-vdW": [-5.79, -5.298], "LDA": [-5.752, -5.487], "HSE06": [-6.285, -4.937]}, "their_places": {"r²SCAN+rVV10": ["Γ, with 0% and 100% on the layers from the bottom", "M, with 97% and 3% on the layers from the bottom"], "rev-vdW-DF2 with spin–orbit coupling": ["Γ, with 0% and 100% on the layers from the bottom", "M, with 97% and 3% on the layers from the bottom"], "HSE06": ["Γ, with 0% and 100% on the layers from the bottom", "M, with 90% and 10% on the layers from the bottom"]}}, "bridge": {"sites": "midway between the hollows", "energy_over_the_first_hollow_meV_per_cell": {"r²SCAN+rVV10": 11.55, "LDA": 9.31, "HSE06-D3(BJ)": 17.86}, "spacing_A": {"r²SCAN+rVV10": 3.174, "LDA": 2.978}, "potential's_step_mV": {"r²SCAN+rVV10": -34.0, "LDA": -25.8, "HSE06-D3(BJ)": -28.4}, "upward_force_left_on_the_upper_layer_eV_per_A_per_cell": {"HSE06-D3(BJ)": -0.1}}, "eclipsed": {"sites": "AbC CbA", "energy_over_the_first_hollow_meV_per_cell": {"r²SCAN+rVV10": 61.89, "optB86b-vdW": 59.94, "LDA": 45.56, "HSE06-D3(BJ)": 97.41}, "spacing_A": {"r²SCAN+rVV10": 3.593, "rev-vdW-DF2": 3.49, "optB86b-vdW": 3.492, "LDA": 3.367}, "potential's_step_mV": {"r²SCAN+rVV10": -37.1, "rev-vdW-DF2": -6.3, "optB86b-vdW": 1.2, "LDA": -34.9, "HSE06-D3(BJ)": -30.8}, "upward_force_left_on_the_upper_layer_eV_per_A_per_cell": {"HSE06-D3(BJ)": -0.092}}}, "sliding_between_the_hollows": {"change_in_the_step_from_the_first_to_the_second_mV": {"r²SCAN+rVV10": -48.9, "rev-vdW-DF2": -73.7, "optB86b-vdW": -72.7, "LDA": -111.6, "HSE06-D3(BJ)": -32.9}, "half_the_change_in_polarisation_pC_per_m": {"r²SCAN+rVV10": 0.216, "rev-vdW-DF2": 0.326, "optB86b-vdW": 0.322, "LDA": 0.494, "HSE06-D3(BJ)": 0.146}, "methods_agree_on_that_change's_sign": "yes", "methods_agree_on_the_lower_hollow": "yes", "barrier_from_the_lower_hollow_meV_per_cell": {"r²SCAN+rVV10": 12.56, "LDA": 11.49}, "barrier_from_the_lower_hollow_meV_per_A2": {"r²SCAN+rVV10": 1.085, "LDA": 1.029}, "barrier_from_the_higher_hollow_meV_per_cell": {"r²SCAN+rVV10": 11.56, "LDA": 9.34}, "largest_shear_stress_out_of_the_lower_hollow_MPa": {"r²SCAN+rVV10": 255.0, "optB86b-vdW": 254.0, "LDA": 243.0}}, "r²SCAN+rVV10_along_the_long_diagonal": {"shift_from_the_eclipsed_stacking_A": [0.0, 1.055, 2.111, 2.638, 3.166, 3.694, 4.222, 5.277], "energy_meV_per_cell": [61.89, 37.17, 0.0, 6.63, 11.55, 5.94, -1.01, 36.95], "spacing_A": [3.593, 3.372, 3.095, 3.138, 3.174, 3.135, 3.091, 3.37], "potential's_step_mV": [-37.1, -28.3, -8.6, -16.0, -34.0, -51.1, -57.5, -41.9]}, "r²SCAN+rVV10_structure_in_the_second_hollow": {"cell_A": [[3.1662, -1.828, 0.0], [3.1662, 1.828, 0.0], [0.0, 0.0, 24.0]], "fractional_positions": {"S": "0.0000 0.0000 0.3133; 0.6667 0.6667 0.4321; 0.3333 0.3333 0.5608", "Hf": "0.3333 0.3333 0.3727; 0.0000 0.0000 0.6192", "Se": "0.6667 0.6667 0.6867"}}, "run_times": ["r²SCAN+rVV10 relaxation in VASP, 13 runs (3 to 6 atoms): 47 to 826 s each on 8 vCPUs (AMD EPYC, Intel Xeon).", "r²SCAN+rVV10 relaxation in VASP, 8 runs (3 to 6 atoms): 103 to 417 s each on 16 vCPUs (AMD EPYC).", "r²SCAN+rVV10 single point and bands in VASP, 2 runs (6 atoms): 175 to 228 s each on 16 vCPUs (AMD EPYC, Intel Xeon).", "r²SCAN+rVV10 single points in VASP, 2 runs (6 atoms): 561 to 590 s each on 8 vCPUs (AMD EPYC).", "rev-vdW-DF2 relaxation in VASP, 18 runs (3 to 6 atoms): 34 to 830 s each on 8 vCPUs (AMD EPYC, Intel Xeon).", "rev-vdW-DF2 single point and bands in VASP, 2 runs (6 atoms): 86 to 172 s each on 8 vCPUs (AMD EPYC, Intel Xeon).", "rev-vdW-DF2 single point and bands with spin–orbit coupling in VASP, 2 runs (6 atoms): 328 to 371 s each on 16 vCPUs (AMD EPYC, Intel Xeon).", "rev-vdW-DF2 single points in VASP, 2 runs (6 atoms): 239 to 350 s each on 8 vCPUs (AMD EPYC).", "optB86b-vdW relaxation in VASP, 18 runs (3 to 6 atoms): 30 to 496 s each on 8 vCPUs (AMD EPYC, Intel Xeon).", "optB86b-vdW single point and bands in VASP, 2 runs (6 atoms): 123 to 171 s each on 8 vCPUs (AMD EPYC).", "optB86b-vdW single points in VASP, 2 runs (6 atoms): 262 to 568 s each on 8 vCPUs (AMD EPYC).", "LDA relaxation in VASP, 18 runs (3 to 6 atoms): 18 to 622 s each on 8 vCPUs (AMD EPYC, Intel Xeon).", "LDA single point and bands in VASP, 2 runs (6 atoms): 146 to 149 s each on 8 vCPUs (Intel Xeon).", "LDA single points in VASP, 2 runs (6 atoms): 216 to 276 s each on 8 vCPUs (AMD EPYC).", "HSE06-D3(BJ) single point in VASP, 4 runs (6 atoms): 782 to 1,296 s each on 32 vCPUs (AMD EPYC, Intel Xeon).", "r²SCAN+rVV10 single points with spin in VASP, 2 runs (6 atoms): 443 to 709 s each on 8 vCPUs (AMD EPYC, Intel Xeon).", "r²SCAN+rVV10 single points of the layers, together and alone, in VASP, 2 runs (6 atoms): 202 to 252 s each on 8 vCPUs (AMD EPYC, Intel Xeon)."]}